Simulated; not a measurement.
{"formula": "K2Sc2TeS6", "space_group": "C2/m", "property": "band gap", "method": {"name": "HSE06, without phonons or spin–orbit coupling, but for the values that name the coupling", "program": "dft", "known_error": "In our tests on 150 semiconductors to which it gave 1 to 4 eV, HSE06 missed the measured gap by 0.3 eV on average, and was up to about 1 eV too narrow in ionic ones."}, "notes": ["HSE06's band edges were sought on its k-mesh, at points where the ground state's bands lie at or near their edges, and where its own levels pointed to a narrower gap. So a place that symmetry doesn't fix is usually taken from those bands, and is only rough.", "The change that spin–orbit coupling makes to the gap is from HSE06 made self-consistent with it.", "In our tests on 16 gaps under 4 eV, HSE06 with the coupling was 0.2 eV narrower than measured on average, and it can be 1 eV narrower in an ionic crystal.", "Coordinates of k are in the reciprocal axes of the conventional cell."], "structure": {"cell": {"a": 6.566, "b": 11.389, "c": 7.712, "beta": 106.31}, "sites": [["K", "4g", 0, 0.1656, 0], ["Sc", "4h", 0, 0.3333, 0.5], ["Te", "2c", 0, 0, 0.5], ["S", "4i", 0.2758, 0, 0.306], ["S", "8j", 0.2329, 0.1692, 0.6928]], "relaxed_in": "r²SCAN+rVV10", "starting_structure": "a calculated one from the Alexandria database"}, "values": {"band_gap_eV": 2.93, "gap_type": "indirect", "valence_top_at": "near k = (0.01, 0.41, 0.01)", "conduction_bottom_at": "zone-boundary point k = (0.5, 0.5, −0.5)", "least_direct_gap_eV": 2.96, "least_direct_gap_at": "near k = (0, 0.43, 0)", "band_gap_with_spin_orbit_eV": 2.74, "gap_type_with_spin_orbit": "direct, or nearly so", "least_direct_gap_with_spin_orbit_eV": 2.74}, "ground_state": {"method": "r²SCAN+rVV10", "program": "dft", "energy_above_hull_meV_per_atom": 6, "band_gap_eV": 2.39, "band_gap_with_spin_orbit_eV": 2.27, "magnetic_order": "none"}, "run_times": {"this_property": ["HSE06 single point with band energies, 2 runs (11 atoms): 12 s (36 k-points, bands at 8 k-points) and 14 s (18 k-points, bands at 4 k-points) on 16 vCPUs (Intel Xeon).", "HSE06+SOC single point with band energies (11 atoms, 18 k-points, bands at 4 k-points): 2.1 min on 16 vCPUs (Intel Xeon).", "Together these used 40 vCPU-minutes."]}}